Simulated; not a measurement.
{"formula": "K2AgSb", "space_group": "Cmcm", "property": "point defect", "of": {"defect": "Ba on K's site"}, "method": {"name": "HSE06 supercell at one k-point, with the atoms held where r²SCAN+rVV10 left them after a search in PBEsol, and corrected for its size", "program": "VASP 6.6.1, with our DFT code for the band gap and the permittivities, and pydefect 0.10.1 for the correction"}, "notes": ["Charges from +1 to −1 were calculated, in a supercell of 48 atoms whose images lie 10.4 Å apart. There, at one mean-value k-point, away from Γ, VASP relaxed ten defect structures with PBEsol, and then, with r²SCAN+rVV10, the best at each charge that the defect held. A relaxation stops, often at its first step in the second functional, once it is predicted to gain under 4 meV more in the first or 8 meV in the second, and that gain is counted. One that runs out of steps may have up to 50 meV left. The size correction (after Kumagai and Oba) uses a static permittivity of 7.6 to 12.8 by axis.", "Only the nearest neighbours are listed, so longer bonds may be left out.", "A shallow level's depth isn't the hybrid's own, since the model takes its mass and permittivity from the study in r²SCAN.", "The remaining notes are on the crystal's structure and ground state.", "The gap in r²SCAN+rVV10 is typically 20 to 30% too narrow, by our tests."], "caution": "Some of these results are doubtful; see the notes after them.", "structure": {"cell": {"a": 10.384, "b": 8.283, "c": 6.199}, "sites": [["K", "8g", 0.1719, 0.3526, 0.25], ["Ag", "4a", 0, 0, 0], ["Sb", "4c", 0, 0.7338, 0.25]], "relaxed_in": "r²SCAN+rVV10", "starting_structure": "a measured one from the Crystallography Open Database"}, "values": {"host_band_gap_eV": 1.7, "stable_charges": [1, 0], "transition_levels": [{"charges": "+1/0", "above_valence_band_eV": 1.64, "below_conduction_band_eV": 0.05, "kind": "shallow donor"}]}, "ground_state": {"method": "r²SCAN+rVV10", "program": "our DFT code", "energy_above_hull_meV_per_atom": 0, "magnetic_order": "none"}, "notes_on_the_results": {"notes": ["VASP then ran HSE06 on two of the defect's structures and on the perfect cell, with the atoms held. Those are the states that were stable in r²SCAN or might become so, and the hybrid hasn't tested any other charge. The valence-band top is the perfect cell's highest level, moved by r²SCAN's step from its k-point to the true top, and the gap of 1.7 eV is HSE06's by our DFT code. These values leave out spin–orbit coupling, which narrows the ground state's gap by 0.03 eV.", "As the Fermi level rises through the gap, the defect's charge goes from +1 to 0. (+1/0) is shallow: no deeper state of its electron was found, and a hydrogen-like model with a calculated band mass of 0.4 free-electron masses binds it by roughly 0.053 eV. No negative state was found to be stable in the gap.", "Counting from the valence-band top, the study from r²SCAN+rVV10's energies, in the same gap, has (+1/0) shallow, about 0.053 eV from the conduction-band bottom by a hydrogen-like model.", "At a charge of +1, it has 4 Sb at 3.49 to 3.56 Å, 4 Ag at 3.69 to 3.91 Å and 5 K at 3.77 to 4.06 Å, where K had 4 Sb at 3.55 to 3.65 Å, 5 K at 3.57 to 3.95 Å and 4 Ag at 3.76 to 3.94 Å.", "At a charge of −1 the extra electrons spread widely from each of the search's usual starting structures that settled in PBEsol, whose conduction band lies too low. So four distorted starting structures were relaxed again at a k-point where that band lies 0.40 eV higher. None gave a settled structure with those electrons localised in the gap. A DX centre isn't ruled out.", "The remaining notes are on the crystal's structure and ground state.", "The crystal's relaxation began in space group C222_1 with 8 atoms in the primitive cell, and ended within 0.03 Å of the higher symmetry of space group Cmcm."], "on_the_method": {"known_error": "Twenty donors' levels were 0.13 eV from measured ones on average, but the eight deeper than 0.1 eV were 0.3 off and the worst 1.2."}}, "run_times": {"this_property": ["Our DFT code, r²SCAN single point, 2 runs (8 atoms): 9 s (36 k-points) and 12 s (144 k-points) on 4 vCPUs (AMD EPYC).", "Our DFT code, r²SCAN single point with band energies, 2 runs (8 atoms, 36 k-points): 9 s (bands at 32 k-points) and 15 s (bands at 67 k-points) on 4 vCPUs (AMD EPYC).", "Our DFT code, HSE06 single point with band energies (8 atoms, 64 k-points, bands at 2 k-points): 79 s on 16 vCPUs (AMD EPYC).", "Our DFT code, r²SCAN single point with band energies (8 atoms, 105 k-points, bands at 4 k-points): 13 s on 4 vCPUs (AMD EPYC).", "Our DFT code, r²SCAN DFPT Γ-point phonons, permittivity and Born charges with their ground state (8 atoms, 72 k-points, 252-point k-mesh for the density and further k-points of its own for the field's response): 79 s on 16 vCPUs (AMD EPYC).", "pydefect, finite-size charge corrections, 10 runs: 2 to 3 s each on 4 vCPUs, summing to 21 s.", "Its runs, timed or not, include those on the perfect crystal, and the semilocal search for the defect's structures."]}}